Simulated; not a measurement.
{"formula": "Ca2La3Sn3", "space_group": "P6_3/mcm", "property": "magnetic moments under pressure", "method": {"name": "r²SCAN, from cells of slightly less and more volume with the shape and atoms relaxed, at 0 K", "program": "dft", "known_error": "In our tests of r²SCAN on three strongly magnetic metals, the net moment's fall with pressure was within 12% of the measured one in two of them, but three times too small in YFe₂, and in 29 crystals whose d ln m/d ln V was 1 or more, another meta-GGA found no magnetic order in half, and typically differed by a factor of two in the rest."}, "notes": ["The values leave out spin–orbit coupling.", "The remaining notes are on the crystal's structure and ground state.", "r²SCAN can give a metal moments that are too large, or that the real one lacks, and can choose the wrong order."], "caution": "The crystal's structure or ground state is in some doubt; see the notes after the results.", "values": {"log_moment_slope_with_log_volume": 0.27, "hydrostatic_bulk_modulus_GPa": 44.0}, "structure": {"cell": {"a": 9.468, "c": 6.911}, "sites": [["Ca", "4d", "1/3", "2/3", 0], ["La", "6g", 0.2658, 0, 0.25], ["Sn", "6g", 0.6172, 0, 0.25]], "relaxed_in": "r²SCAN", "starting_structure": "a calculated one from the Alexandria database"}, "ground_state": {"method": "r²SCAN", "program": "dft", "energy_above_hull_meV_per_atom": 0, "magnetic_order": "ferromagnetic", "kind_of_order_is_decided_in_this_method": false}, "notes_on_the_results": {"notes": ["With 2% less and more volume (steps of 0.02 in ln V), and the shape and atoms relaxed, in the same magnetic order, the pressure changes by +0.91 and −0.85 GPa, which is a bulk modulus of 44.0 GPa. Each 1% of volume changes a by 0.28% and c by 0.44%.", "The integral of the spin density's size, which is 0.12 μB per atom, changes by −0.54% when squeezed and by +0.53% when stretched, so d ln m/d ln V is 0.27. The net moment changes by −0.001 and +0.001 μB per formula unit.", "The remaining notes are on the crystal's structure and ground state.", "The magnetic order is undecided, since a rougher run with opposed spins, which are slight within the atomic spheres, ended near or below parallel spins and wasn't followed up."]}, "run_times": {"this_property": ["r²SCAN relaxation in a fixed cell, 5 runs (16 atoms, 189 k-points, spin-polarised): from 55 s (1 step) to 2.1 min (4 steps) on 16 vCPUs, summing to 6.4 min."]}}